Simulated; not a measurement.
{"material": "amorphous Al₀.₉Si₀.₁O₁.₅₅ on GaN", "family": "amorphous insulators on GaN and silicon carbide", "design": {"channel": "GaN", "host": "Al", "guest": "Si", "share": 0.1, "nitrogen": 0}, "what": "one cell of amorphous Al₀.₉Si₀.₁O₁.₅₅", "formula": "Al44O76Si5", "method": "Quenched from the melt with the learned potential PET-MAD, which also gave the vibrations, and relaxed with its cell in r²SCAN (our DFT code). The gap with vibrations is from one snapshot, so its difference from the gap at rest is noisy. A gap is at Γ. It passes over one filled level for every 20 anions, and up to as many empty ones that are spread over fewer than ten atoms. Our DFT code is version 0.2.0, and VASP is version 6.6.1, in our patched build r10. PET-MAD gives forces in two ways, as the gradient of its energy and by a quicker direct prediction, which needn't agree with it. This cell was quenched with the gradient, and the glasses in the method's own check against measurements with the direct forces. The optical permittivity is from r²SCAN in VASP.", "check_against_measurements": {"summary": "Barriers for holes were compared with 18 photoemission values from three groups, mostly of simple oxides on GaN. A change of insulator within one group's values was 0.63 eV off, against 1.03 eV for predicting no change, but among the metal oxides alone it was hardly better than predicting no change. Barriers for electrons failed the same check (1.6 eV off, no better than no change), and oxynitrides, the interface's own dipole and the other properties are unchecked.", "properties": {"barrier for holes": {"bar": "missed, with an error in a change of 0.63 eV, where 0.5 was allowed and predicting no change gives 1.03", "least_change_taken_as_resolved": "0.65 eV"}}, "failed": {"barrier for electrons": "an error in a change of 1.63 eV, against a bar of 0.50 and 1.60 for predicting no change"}}, "known_limit": "Against 12 measured cases on GaN and SiC, ten of this method's conduction edges were within about 0.8 eV, as often high as low. MgO's was about 3 eV too low, and that of an oxide of Al and Ti 1.5 eV too high. So a change in the barrier for electrons between insulators was no better than predicting none.", "caveats": ["By our own rule, a cell is partly crystallised if its cations' strongest Bragg peak is over half a perfect crystal's. Glassy ones have 0.15 to 0.4 of it, and some lie between.", "The hybrid's gaps of these glasses can miss those of real films by about 2 eV either way. Silica's is 9.9 eV against a measured 8.9 (Afanas'ev and Stesmans, 2000), and MgO's barriers on GaN are 2.3 eV for holes and 0.1 for electrons, against a measured 1.2 and 2.8 (Supardan and colleagues, 2019)."], "quench_ps": 13.8, "partly_crystallised": false, "density_g_cm3": 2.76, "optical_permittivity_zz": 2.531, "gap_ev": {"r2scan": 4.578, "hse06": 5.687, "dielectric_dependent_pbe0": 7.901, "dielectric_dependent_pbe0_with_vibrations": 7.637}, "cations": {"Al": {"anions_around": 4.432, "median_bond_angstrom": 1.8}, "Si": {"anions_around": 4.2, "median_bond_angstrom": 1.623}}, "largest_force_left_ev_angstrom": 0.033, "structure_from_learned_potential": {"lattice_angstrom": [[11.599, 0.0, 0.0], [0.0, 11.599, 0.0], [0.0, 0.0, 11.599]], "sites_fractional": [["O", 0.9341, 0.4624, 0.0461], ["O", 0.9533, 0.0494, 0.387], ["O", 0.2159, 0.9049, 0.046], ["O", 0.5009, 0.3316, 0.7473], ["Al", 0.1452, 0.6783, 0.357], ["O", 0.2225, 0.355, 0.0737], ["Al", 0.3344, 0.6309, 0.8048], ["O", 0.789, 0.6479, 0.0374], ["Al", 0.153, 0.0148, 0.9164], ["O", 0.0037, 0.6601, 0.4159], ["O", 0.6487, 0.8113, 0.1122], ["O", 0.5536, 0.1492, 0.6049], ["Al", 0.4045, 0.4372, 0.8117], ["O", 0.4844, 0.5733, 0.7766], ["Al", 0.202, 0.2672, 0.9406], ["O", 0.1161, 0.1293, 0.5486], ["Al", 0.0543, 0.2461, 0.765], ["Al", 0.1866, 0.7681, 0.102], ["Al", 0.4532, 0.9567, 0.8625], ["Al", 0.6835, 0.1697, 0.3809], ["Al", 0.5421, 0.7062, 0.7888], ["Si", 0.9958, 0.1218, 0.1135], ["Al", 0.8119, 0.3351, 0.5064], ["Al", 0.2602, 0.8687, 0.7546], ["O", 0.111, 0.9091, 0.8009], ["Al", 0.0496, 0.0168, 0.4917], ["Al", 0.6501, 0.1138, 0.9207], ["O", 0.1462, 0.3114, 0.6685], ["Al", 0.0311, 0.5089, 0.4437], ["O", 0.9018, 0.2219, 0.0747], ["O", 0.5138, 0.9508, 0.2523], ["Al", 0.2294, 0.2052, 0.5898], ["O", 0.8681, 0.8062, 0.78], ["O", 0.0307, 0.0391, 0.01], ["O", 0.7251, 0.3479, 0.6379], ["O", 0.0748, 0.3478, 0.8825], ["Al", 0.9919, 0.8741, 0.7171], ["Al", 0.6809, 0.3696, 0.2569], ["O", 0.8405, 0.5971, 0.273], ["O", 0.7631, 0.7652, 0.4675], ["O", 0.5536, 0.8881, 0.4732], ["O", 0.6592, 0.9629, 0.8406], ["Al", 0.5743, 0.9369, 0.1145], ["Al", 0.7223, 0.8312, 0.801], ["O", 0.2306, 0.723, 0.4866], ["O", 0.356, 0.1106, 0.4669], ["O", 0.292, 0.3255, 0.5173], ["O", 0.3142, 0.3054, 0.294], ["O", 0.491, 0.969, 0.7071], ["O", 0.4522, 0.9497, 0.0225], ["O", 0.3398, 0.5303, 0.9236], ["Al", 0.242, 0.2206, 0.1731], ["Al", 0.4212, 0.0493, 0.331], ["O", 0.7072, 0.1604, 0.7787], ["O", 0.5985, 0.5735, 0.505], ["O", 0.8883, 0.8477, 0.2908], ["O", 0.5628, 0.4694, 0.2912], ["O", 0.6422, 0.7575, 0.6851], ["O", 0.302, 0.979, 0.8511], ["Si", 0.256, 0.8657, 0.4781], ["O", 0.3302, 0.3096, 0.8683], ["Al", 0.2625, 0.5082, 0.0525], ["Al", 0.9144, 0.6593, 0.7225], ["Si", 0.8684, 0.9817, 0.3055], ["O", 0.844, 0.3756, 0.868], ["Al", 0.4026, 0.2595, 0.4232], ["O", 0.936, 0.4034, 0.4715], ["O", 0.2984, 0.9152, 0.6053], ["Al", 0.2917, 0.4586, 0.3084], ["O", 0.1386, 0.1506, 0.8424], ["O", 0.384, 0.5166, 0.413], ["O", 0.5104, 0.36, 0.4951], ["O", 0.3516, 0.8982, 0.3825], ["O", 0.1234, 0.5307, 0.5672], ["O", 0.7073, 0.3378, 0.4002], ["O", 0.3497, 0.5233, 0.1801], ["Si", 0.6611, 0.6971, 0.0376], ["O", 0.1299, 0.9042, 0.4459], ["Al", 0.5782, 0.301, 0.6207], ["Al", 0.9759, 0.4615, 0.9008], ["Al", 0.4138, 0.0455, 0.5995], ["Al", 0.4155, 0.2096, 0.7972], ["O", 0.9912, 0.5773, 0.8149], ["O", 0.7478, 0.4223, 0.1354], ["O", 0.154, 0.5204, 0.341], ["Al", 0.8688, 0.7153, 0.358], ["Al", 0.6241, 0.0472, 0.7031], ["O", 0.3365, 0.1495, 0.6836], ["Al", 0.699, 0.9071, 0.4822], ["O", 0.8797, 0.0509, 0.1807], ["O", 0.5019, 0.1147, 0.8758], ["Al", 0.8221, 0.3451, 0.0204], ["O", 0.7367, 0.0076, 0.3635], ["O", 0.0962, 0.1739, 0.1916], ["O", 0.1807, 0.6355, 0.0406], ["Al", 0.7918, 0.2855, 0.7613], ["Al", 0.841, 0.5482, 0.1336], ["O", 0.5624, 0.6049, 0.0719], ["Al", 0.7631, 0.1473, 0.1148], ["O", 0.7346, 0.9861, 0.613], ["O", 0.3019, 0.5003, 0.7122], ["Al", 0.4889, 0.8321, 0.3493], ["O", 0.4143, 0.7853, 0.8234], ["O", 0.9152, 0.2068, 0.7075], ["Si", 0.5186, 0.49, 0.4314], ["O", 0.3308, 0.0881, 0.2141], ["Al", 0.4908, 0.5844, 0.2012], ["O", 0.1776, 0.7642, 0.2464], ["O", 0.5253, 0.169, 0.3617], ["O", 0.8131, 0.5983, 0.6363], ["Al", 0.2233, 0.4261, 0.6125], ["O", 0.6448, 0.7359, 0.8981], ["O", 0.9583, 0.9816, 0.6159], ["Al", 0.3216, 0.0118, 0.0798], ["Al", 0.1498, 0.6723, 0.6127], ["O", 0.4899, 0.6998, 0.2921], ["O", 0.7066, 0.2155, 0.2344], ["O", 0.7095, 0.2367, 0.994], ["Al", 0.8532, 0.0922, 0.6126], ["O", 0.2563, 0.1405, 0.0242], ["O", 0.6681, 0.042, 0.0597], ["O", 0.2332, 0.7175, 0.7304], ["O", 0.7956, 0.1793, 0.5028], ["O", 0.0217, 0.7434, 0.6439], ["Al", 0.6992, 0.6645, 0.5705]]}, "structure_after_r2scan": {"lattice_angstrom": [[11.922, -0.108, -0.146], [-0.108, 11.089, -0.388], [-0.146, -0.388, 11.594]], "sites_fractional": [["O", 0.9497, 0.4784, 0.0469], ["O", 0.9252, 0.0459, 0.4229], ["O", 0.202, 0.8957, 0.0373], ["O", 0.4926, 0.3082, 0.7509], ["Al", 0.1335, 0.693, 0.3638], ["O", 0.218, 0.3485, 0.064], ["Al", 0.3502, 0.6263, 0.8127], ["O", 0.8013, 0.6825, 0.0602], ["Al", 0.1091, 0.0184, 0.943], ["O", 0.9972, 0.6455, 0.408], ["O", 0.6512, 0.832, 0.1293], ["O", 0.5704, 0.1371, 0.595], ["Al", 0.4005, 0.4173, 0.813], ["O", 0.4899, 0.5493, 0.7775], ["Al", 0.1913, 0.259, 0.9267], ["O", 0.1615, 0.0868, 0.4748], ["Al", 0.0476, 0.2375, 0.7485], ["Al", 0.1796, 0.758, 0.0964], ["Al", 0.4593, 0.9355, 0.8516], ["Al", 0.6667, 0.2434, 0.385], ["Al", 0.5607, 0.6823, 0.7965], ["Si", 0.9823, 0.1267, 0.1362], ["Al", 0.8064, 0.3947, 0.5304], ["Al", 0.2254, 0.8712, 0.78], ["O", 0.0884, 0.9014, 0.8286], ["Al", 0.0517, 0.9945, 0.4849], ["Al", 0.6473, 0.1148, 0.9275], ["O", 0.1492, 0.2627, 0.6487], ["Al", 0.0426, 0.4958, 0.441], ["O", 0.9041, 0.2384, 0.1041], ["O", 0.49, 0.9624, 0.262], ["Al", 0.2535, 0.1741, 0.5556], ["O", 0.8691, 0.8012, 0.7617], ["O", 0.9944, 0.0293, 0.0301], ["O", 0.7223, 0.367, 0.6593], ["O", 0.0893, 0.3604, 0.8578], ["Al", 0.9919, 0.8775, 0.7121], ["Al", 0.7211, 0.439, 0.2603], ["O", 0.8194, 0.5781, 0.2773], ["O", 0.7606, 0.7645, 0.4685], ["O", 0.5513, 0.9132, 0.4799], ["O", 0.682, 0.9678, 0.843], ["Al", 0.5595, 0.9467, 0.1265], ["Al", 0.7356, 0.8257, 0.8135], ["O", 0.2276, 0.7047, 0.5027], ["O", 0.3852, 0.1287, 0.4414], ["O", 0.2974, 0.3233, 0.5243], ["O", 0.298, 0.3036, 0.2878], ["O", 0.5061, 0.958, 0.7008], ["O", 0.4528, 0.9333, 0.0181], ["O", 0.3543, 0.5219, 0.9302], ["Al", 0.2315, 0.2172, 0.164], ["Al", 0.4289, 0.1028, 0.2945], ["O", 0.6939, 0.174, 0.7835], ["O", 0.5821, 0.5971, 0.5096], ["O", 0.8962, 0.8394, 0.2971], ["O", 0.5806, 0.4966, 0.2825], ["O", 0.6574, 0.7404, 0.698], ["O", 0.3132, 0.9724, 0.8606], ["Si", 0.2336, 0.8554, 0.5076], ["O", 0.3193, 0.2807, 0.8547], ["Al", 0.2673, 0.5021, 0.0474], ["Al", 0.9156, 0.6498, 0.7018], ["Si", 0.8544, 0.9758, 0.3123], ["O", 0.8644, 0.3631, 0.8731], ["Al", 0.4034, 0.2984, 0.4208], ["O", 0.9348, 0.4002, 0.465], ["O", 0.2139, 0.9043, 0.637], ["Al", 0.2946, 0.4637, 0.3016], ["O", 0.0969, 0.1395, 0.8462], ["O", 0.4135, 0.468, 0.3977], ["O", 0.5331, 0.3551, 0.5097], ["O", 0.3507, 0.9, 0.4594], ["O", 0.1198, 0.5111, 0.5781], ["O", 0.6997, 0.4168, 0.4181], ["O", 0.3526, 0.5262, 0.177], ["Si", 0.6698, 0.7113, 0.0519], ["O", 0.1147, 0.8598, 0.4326], ["Al", 0.5856, 0.2931, 0.6375], ["Al", 0.9881, 0.4662, 0.9007], ["Al", 0.4531, 0.0284, 0.5627], ["Al", 0.4107, 0.1768, 0.7866], ["O", 0.9721, 0.5729, 0.8062], ["O", 0.7537, 0.4411, 0.1123], ["O", 0.1624, 0.5214, 0.3473], ["Al", 0.8659, 0.7068, 0.3662], ["Al", 0.6395, 0.0417, 0.6996], ["O", 0.3506, 0.1134, 0.6548], ["Al", 0.6948, 0.9115, 0.4735], ["O", 0.871, 0.0624, 0.2045], ["O", 0.5017, 0.1035, 0.8818], ["Al", 0.8358, 0.3462, 0.0205], ["O", 0.7265, 0.9865, 0.3503], ["O", 0.0944, 0.1698, 0.2043], ["O", 0.1752, 0.6194, 0.0245], ["Al", 0.7953, 0.2827, 0.7599], ["Al", 0.8513, 0.5628, 0.1256], ["O", 0.5732, 0.6148, 0.0797], ["Al", 0.756, 0.168, 0.1353], ["O", 0.7497, 0.9958, 0.5994], ["O", 0.2966, 0.4879, 0.7219], ["Al", 0.4634, 0.8522, 0.3649], ["O", 0.4418, 0.7683, 0.8289], ["O", 0.9094, 0.2149, 0.6818], ["Si", 0.553, 0.4798, 0.4269], ["O", 0.3391, 0.0993, 0.1726], ["Al", 0.4923, 0.5949, 0.2013], ["O", 0.1755, 0.7488, 0.2394], ["O", 0.5268, 0.2237, 0.3252], ["O", 0.8186, 0.5753, 0.6004], ["Al", 0.2141, 0.4019, 0.6238], ["O", 0.6612, 0.7316, 0.9087], ["O", 0.9769, 0.992, 0.6172], ["Al", 0.3184, 0.0032, 0.0357], ["Al", 0.1585, 0.6589, 0.6312], ["O", 0.4665, 0.7158, 0.2951], ["O", 0.7304, 0.2697, 0.2533], ["O", 0.727, 0.233, 0.9988], ["Al", 0.8581, 0.1049, 0.5621], ["O", 0.2185, 0.1251, 0.011], ["O", 0.6456, 0.0652, 0.0836], ["O", 0.2357, 0.7108, 0.7588], ["O", 0.7728, 0.2178, 0.4914], ["O", 0.029, 0.7337, 0.6433], ["Al", 0.7015, 0.6642, 0.5683]]}, "run_times": ["r²SCAN and HSE06 on the channel's crystal in our DFT code (4 atoms): 11 s on 16 vCPUs (Intel Xeon).", "melt and quench of the insulator on the channel with PET-MAD, 10 runs (307 atoms): 721 to 2,432 s each on 16 vCPUs (AMD EPYC, Intel Xeon).", "r²SCAN relaxation of the stack in our DFT code, 10 runs (397 atoms): 259 to 775 s each on 16 vCPUs (AMD EPYC, Intel Xeon).", "melt, quench and vibrations of the glass with PET-MAD, on its energy's gradient, 6 runs (125 atoms): 4,463 to 4,611 s each on 4 vCPUs (AMD EPYC).", "r²SCAN relaxation of the glass in our DFT code, 6 runs (125 atoms): 143 to 1,448 s each on 16 vCPUs (AMD EPYC, Intel Xeon).", "levels of the glass in our DFT code, once with HSE06 and twice with dielectric-dependent PBE0, 6 runs (125 atoms): 157 to 767 s each on 16 vCPUs (AMD EPYC, Intel Xeon)."]}